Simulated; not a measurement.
{"formula": "Mn3NiN", "space_group": "Pm-3m", "property": "Bader charges", "method": {"name": "r²SCAN, with Bader's analysis of the density", "program": "our DFT code", "known_error": "In our tests on over 100 crystals, our DFT code's and VASP's mean charges of an element differed by 0.01 e in the median, and by about 0.3 e at most, in perchlorates, where our DFT code's match a calculation with all the electrons."}, "notes": ["A Bader charge is not an oxidation state: in a salt it's usually smaller, and in an alloy it also counts how the atoms share the space.", "Our own script averages the atoms' charges, and gives any maximum of the density on a bond between two like atoms of a non-metal or metalloid to those atoms.", "Electrons between the atoms, as in an electride, count as an atom's unless the density has a maximum there.", "The remaining notes are on the crystal's structure and ground state.", "r²SCAN can give a metal moments that are too large, or that the real one lacks, and can choose the wrong order.", "r²SCAN's large moments on Mn made several metals' volumes over 5% too large in our tests."], "caution": "The crystal's structure or ground state is in some doubt; see the notes after the results.", "values": {"mean_charges_e": {"Mn": 0.78, "Ni": -0.69, "N": -1.65}, "mean_basin_volumes_Å3": {"Mn": 11.1, "Ni": 15.9, "N": 9.1}}, "structure": {"cell": {"a": 3.88}, "sites": [["Mn", "3c", 0, 0.5, 0.5], ["Ni", "1a", 0, 0, 0], ["N", "1b", 0.5, 0.5, 0.5]], "relaxed_in": "r²SCAN", "starting_structure": "a measured one from the Crystallography Open Database"}, "ground_state": {"method": "r²SCAN", "program": "our DFT code", "energy_above_hull_meV_per_atom": 53, "magnetic_order": "antiferromagnetic"}, "notes_on_the_results": {"notes": ["The remaining notes are on the crystal's structure and ground state.", "In its magnetic order, a distortion strains the crystal by up to 0.8% and shifts atoms by up to 0.06 Å, which is averaged out in the structure that is given."]}, "run_times": {"this_property": ["Our DFT code, r²SCAN single point with Bader charges (10 atoms, 810 k-points, spin-polarised): 33 s on 16 vCPUs (AMD EPYC)."]}}